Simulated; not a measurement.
{"formula": "Ga2AlTe3", "space_group": "C2/m", "property": "relaxed structure and formation energy", "method": {"name": "r²SCAN+rVV10", "program": "dft", "known_error": "On layered crystals in our tests, it missed measured formation enthalpies by 0.08 eV per atom and volumes by 1.9% on average. Its competing phases and elements may have used any of our builds. Put on one zero, their energies agreed within 0.13 meV per atom in nine of ten, but about one magnetic run in fifty ended in another state."}, "notes": ["A learned potential took the relaxation's first steps, and DFT finished it. No distortion of lower symmetry was looked for, except any that an order of spins or orbitals brings, so the crystal may be unstable against one.", "The values with spin–orbit coupling rest on a further run, with no atom moved. All the others leave it out.", "The hull is built from a list of measured and predicted phases of these elements, in the same method. Most of those were relaxed by a learned potential and then loosely by DFT, which in a few left the potential's cell as it was.", "A label such as Ga1 counts that element's sites, in the structure's order.", "The formation energy is relative to α-Ga, fcc Al and trigonal Te.", "The gap in r²SCAN+rVV10 is typically 20 to 30% too narrow, by our tests."], "values": {"formation_energy_eV_per_atom": -0.423, "energy_above_hull_meV_per_atom": 11, "cohesive_energy_eV_per_atom": 3.31, "band_gap_eV": 1.26, "gap_is_direct": true, "least_direct_gap_eV": 1.26, "density_g_per_cm3": 4.94, "volume_Å3_per_atom": 30.79, "magnetic_order": "none", "formation_energy_with_spin_orbit_eV_per_atom": -0.415, "band_gap_with_spin_orbit_eV": 1.21, "least_direct_gap_with_spin_orbit_eV": 1.21, "dimensions_of_bonding": 2, "is_polar": false, "nearest_neighbours_Å": {"Ga–Ga": 2.42, "Al–Al": 2.55, "Ga–Te": 2.65}, "neighbours": {"Ga1": "1 Ga at 2.42 Å and 3 Te (1 at 2.65 and 2 at 2.68 Å) [GaTe₃, with angles of 99 and 106°]", "Ga2": "1 Ga at 2.42 Å and 3 Te (2 at 2.66 and 1 at 2.67 Å) [GaTe₃, with angles of 100 and 106°]", "Al": "1 Al at 2.55 Å and 3 Te (2 at 2.68 and 1 at 2.70 Å) [AlTe₃, with angles of 99 and 110°]", "Te1": "1 Ga at 2.67 Å and 2 Al at 2.68 Å", "Te2": "3 Ga (1 at 2.65 and 2 at 2.66 Å)", "Te3": "2 Ga at 2.68 Å and 1 Al at 2.70 Å"}, "shortest_distances_of_other_pairs_Å": {"Ga–Al": 3.95}, "lowest_mixture_of_other_formulas": [{"formula": "GaAlTe2", "space_group": "Cm", "share_of_atoms": 0.667, "formation_energy_eV_per_atom": -0.44, "structure_is_from": "our own calculations"}, {"formula": "GaTe", "space_group": "C2/m", "share_of_atoms": 0.333, "formation_energy_eV_per_atom": -0.416, "structure_is_from": "the Materials Project"}], "energy_above_that_mixture_meV_per_atom": 9}, "structure": {"cell": {"a": 17.677, "b": 4.084, "c": 10.559, "beta": 104.22}, "sites": [["Ga", "4i", 0.1392, 0, 0.4196], ["Ga", "4i", 0.2412, 0, 0.3027], ["Al", "4i", 0.4349, 0, 0.9146], ["Te", "4i", 0.1576, 0, 0.0552], ["Te", "4i", 0.1597, 0, 0.6764], ["Te", "4i", 0.4568, 0, 0.6706]], "relaxed_in": "r²SCAN+rVV10", "before_relaxation": {"source": "a calculated one from the Open Quantum Materials Database", "space_group": "C2/m", "cell": {"a": 17.98, "b": 4.136, "c": 10.724, "beta": 104.6}, "sites": [["Ga", "4i", 0.1386, 0, 0.418], ["Ga", "4i", 0.2404, 0, 0.3023], ["Al", "4i", 0.4354, 0, 0.9147], ["Te", "4i", 0.1563, 0, 0.0553], ["Te", "4i", 0.1604, 0, 0.6756], ["Te", "4i", 0.4573, 0, 0.6726]]}}, "notes_on_the_results": {"notes": ["Through its 3 Te, each Ga shares corners with 4 Ga (Ga–Te–Ga 90 to 100°) and 2 Al. Through its 3 Te, Al shares corners with 4 Ga and 2 Al (Al–Te–Al 99°).", "The strongest bonds, judged by their lengths, form layers, and the shortest contact between those is Te–Te at 4.01 Å.", "The crystal lies 11 meV per atom above another structure of this formula, one from OQMD in space group C2/m too but with its atoms arranged differently. That structure has a formation energy of −0.434 eV per atom and 30.8 Å³ per atom, and is listed with 12 atoms in its primitive cell. On its own mesh of k-points, that structure's gap is 1.6 eV in r²SCAN+rVV10.", "No moments survive from a start with parallel spins.", "The band gap is direct, at the zone-boundary point k = (1, 0, −0.5). Here k is in the reciprocal axes of the conventional cell."]}, "run_times": {"relaxation_and_ground_state": ["The learned potential PET-MAD, first guess at the structure, which DFT may not use (12 atoms): 12 s on 4 vCPUs (AMD EPYC).", "r²SCAN+rVV10 single point, 2 runs (12 atoms): 8 s (25 k-points) and 14 s (24 k-points, spin-polarised) on 4 vCPUs (AMD EPYC).", "r²SCAN+rVV10 relaxation, 2 runs (12 atoms): 10 s (24 k-points, 7 steps) and 14 s (120 k-points, 5 steps) on 16 vCPUs (AMD EPYC).", "r²SCAN+rVV10 single point with band energies, 3 runs (12 atoms, 36 k-points): from 6 s (bands at 34 k-points) to 10 s (bands at 63 k-points) on 16 vCPUs (AMD EPYC), summing to 24 s.", "r²SCAN+rVV10 single point with band energies (12 atoms, 36 k-points, bands at 11 k-points): 13 s on 4 vCPUs (AMD EPYC).", "r²SCAN+rVV10+SOC single point with band energies (12 atoms, 25 k-points, bands at 12 k-points): 8 s on 16 vCPUs (AMD EPYC).", "Together these used 18 vCPU-minutes."]}}